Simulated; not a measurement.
{"formula": "Sr2HoPaBi4", "space_group": "P2/m", "property": "effective masses", "method": {"name": "r²SCAN+rVV10 without spin–orbit coupling or phonons, as the bare bands' conductivity masses, averaged over each edge's carriers at 300 K", "program": "Our DFT code and BoltzTraP2 26.3.1", "known_error": "We have no test on f bands, whose masses depend strongly on the functional."}, "notes": ["A carrier's mass is the harmonic mean over directions.", "The distance to the next band is the least at one k-point, among the states within 0.1 eV of the edge.", "Real 4f levels, which are left out, can lie within the gap, and then take the place of a band edge.", "In reality an actinide's 5f bands are much changed by spin–orbit coupling and by correlation, which are left out, so the figures for any edge that is made of them are only a rough guide.", "The remaining notes are on the crystal's structure and ground state.", "Few compounds of Pa have been made, so a missing competing phase is likelier than usual.", "Ho is calculated as trivalent, with its 4f electrons held in the core, so their moment and levels are left out. Its PAW file is pslibrary's, regenerated with an added f projector that was set by agreement with VASP.", "Without spin–orbit coupling, the gap in r²SCAN+rVV10 of a compound of Pb, Bi or Po can be far wider than the real one, as it is in PbTe and Bi₂Te₃."], "caution": "Some of these results are doubtful; see the notes after them.", "structure": {"cell": {"a": 7.857, "b": 4.594, "c": 8.101, "beta": 109.01}, "sites": [["Sr", "1a", 0, 0, 0], ["Sr", "1e", 0.5, 0.5, 0], ["Ho", "1f", 0, 0.5, 0.5], ["Pa", "1g", 0.5, 0, 0.5], ["Bi", "2m", 0.2461, 0, 0.7237], ["Bi", "2n", 0.2621, 0.5, 0.2769]], "relaxed_in": "r²SCAN+rVV10", "starting_structure": "a calculated one from the Alexandria database"}, "values": {"electron_mass_mₑ": 2.9, "electron_masses_by_direction_mₑ": {"along b": 1.9, "at 4° from [101]": 2.4, "at 6° from [10−1]": 12}, "electron_density_of_states_mass_mₑ": 2.8, "effective_density_of_conduction_states_at_300_K_per_cm3": 1.2e+20, "conduction_bottom_at": "Γ", "distance_to_the_next_conduction_band_eV": 0.01, "hole_mass_mₑ": 0.52, "hole_masses_by_direction_mₑ": {"along b": 0.35, "at 6° from [101]": 0.4, "at 4° from [10−1]": 2.4}, "hole_density_of_states_mass_mₑ": 0.9, "effective_density_of_valence_states_at_300_K_per_cm3": 2.1e+19, "valence_top_at": "Γ", "distance_to_the_next_valence_band_eV": 0.0}, "ground_state": {"method": "r²SCAN+rVV10", "program": "our DFT code", "energy_above_hull_meV_per_atom": 6, "magnetic_order_without_4f_moments": "none"}, "notes_on_the_results": {"notes": ["Spin–orbit coupling, which is left out, may take much of so narrow a gap or invert it, which would make these masses false.", "The remaining notes are on the crystal's structure and ground state.", "A further run in VASP shows that spin–orbit coupling may open, close or invert a gap in the ground state."]}, "run_times": {"this_property": ["Our DFT code, r²SCAN+rVV10 single point with band energies, 6 runs (8 atoms, 80 k-points): from 8 s (bands at 63 k-points) to 44 s (bands at 320 k-points) on 16 vCPUs, summing to 1.8 min.", "BoltzTraP2, band interpolation and Boltzmann transport (8 atoms, 10 bands, 669 irreducible k-points): 39 s on 4 vCPUs (AMD EPYC).", "Together these used 31 vCPU-minutes."]}}